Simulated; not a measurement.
{"formula": "U3O7F", "space_group": "Amm2", "property": "altermagnetism and spin splitting", "method": {"name": "r²SCAN+U (U = 1 eV on uranium)", "program": "dft", "known_error": "Its classing of a given order agreed with a second analysis for all 137 antiferromagnets in our tests, so it is as sure as the calculated order and structure."}, "notes": ["The values leave out spin–orbit coupling.", "The remaining notes are on the crystal's structure and ground state.", "The moments on uranium are the spins alone, without the orbital moment, which opposes the spin and is usually as large or larger. The real moments on uranium, and their order, may be quite different, or they may vanish.", "An order of f orbitals can distort a crystal far more here than it really does.", "In our tests on UO₂, CeO₂ and CeF₃, the gap in r²SCAN+U was about 1 to 3 eV too narrow (against the measured gaps in Chen and Kaltsoyannis, J. Phys. Chem. C 126, 11426, 2022; Lukens et al., Chemical Science, 2023; and Itoh et al., Journal of Luminescence, 2009).", "With spin–orbit coupling a gap in r²SCAN+U is usually too narrow, so it needn't be nearer the real one than the gap without.", "r²SCAN+U can choose the wrong magnetic order, or give one to a crystal that really has none."], "values": {"is_altermagnet": false, "largest_spin_moment_within_a_sphere_μB": 0.89}, "structure": {"cell": {"a": 4.143, "b": 11.935, "c": 6.958}, "sites": [["U", "2a", 0, 0, 0], ["U", "4d", 0, 0.1941, 0.4978], ["O", "2b", 0.5, 0, 0.9992], ["O", "4d", 0, 0.1427, 0.1982], ["O", "4d", 0, 0.1513, 0.8199], ["O", "4e", 0.5, 0.1918, 0.5022], ["F", "2a", 0, 0, 0.5253]], "relaxed_in": "r²SCAN+U (U = 1 eV on uranium)", "starting_structure": "a calculated one, made by putting other elements into a structure from the Materials Project or the Crystallography Open Database and relaxing it with the learned potential PET-OMat"}, "ground_state": {"method": "r²SCAN+U", "program": "dft", "energy_above_hull_meV_per_atom": 0, "magnetic_order": "antiferromagnetic"}, "notes_on_the_results": {"notes": ["In the calculated order, spins are opposed in all of the U1–U2 pairs at 3.65 Å and in none of the U2–U2 pairs at 3.73 Å. An element's sites are numbered as they come in the structure. The real crystal's pattern can be another.", "It isn't an altermagnet, since a translation takes one spin's atoms to the other's, which makes the two spins' bands the same at every k-point. None of the orders that were searched is one.", "The remaining notes are on the crystal's structure and ground state.", "The crystal's relaxation began in space group Cmmm with 11 atoms in the primitive cell, and didn't keep that symmetry."]}}